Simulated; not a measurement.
{"formula": "LaGa4Al2", "space_group": "Immm", "property": "Bader charges", "method": {"name": "r²SCAN, with Bader's analysis of the density", "program": "our DFT code", "known_error": "In our tests on over 100 crystals, our DFT code's and VASP's mean charges of an element differed by 0.01 e in the median, and by about 0.3 e at most, in perchlorates, where our DFT code's match a calculation with all the electrons."}, "notes": ["Sites are numbered by element in the order of the structure's list, and are given only where an element's atoms differ by 0.05 e or more.", "A Bader charge is not an oxidation state: in a salt it's usually smaller, and in an alloy it also counts how the atoms share the space.", "Our own script averages the atoms' charges, and gives any maximum of the density on a bond between two like atoms of a non-metal or metalloid to those atoms.", "Electrons between the atoms, as in an electride, count as an atom's unless the density has a maximum there."], "values": {"mean_charges_e": {"La": 1.34, "Ga": -0.91, "Al": 1.16}, "charges_of_unlike_sites_e": {"Ga1": -1.12, "Ga2": -0.7}, "mean_basin_volumes_Å3": {"La": 22.8, "Ga": 23.2, "Al": 13.3}}, "structure": {"cell": {"a": 4.249, "b": 4.285, "c": 15.626}, "sites": [["La", "2a", 0, 0, 0], ["Ga", "4i", 0, 0, 0.4212], ["Ga", "4j", 0.5, 0, 0.3313], ["Al", "4j", 0.5, 0, 0.1726]], "relaxed_in": "r²SCAN", "starting_structure": "a calculated one from the Alexandria database"}, "ground_state": {"method": "r²SCAN", "program": "our DFT code", "energy_above_hull_meV_per_atom": 27, "magnetic_order": "none"}, "run_times": {"this_property": ["Our DFT code, r²SCAN single point with Bader charges (7 atoms, 720 k-points): 31 s on 4 vCPUs (AMD EPYC)."]}}